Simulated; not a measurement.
{"formula": "BaGe4O9", "space_group": "P321", "property": "core-level shift in X-ray photoemission", "of": {"line": "Ge 3d", "reference": "germanium, in space group 227"}, "method": {"name": "r²SCAN without spin–orbit coupling, with a core electron taken out of one atom in a supercell of 84 atoms, and the valence electrons relaxed (ΔSCF). Our own script subtracts the reference crystal's result", "program": "VASP 6.6.1, with our DFT code and pydefect 0.10.1 for a charged supercell's images", "known_error": "In our tests on 16 lines of oxides with a gap, 11 shifts were 0.4 to 1.5 eV above the measured ones, by 1.1 on average, and the others, which were Ti's and those of the narrow-gap Bi₂O₂Se, were up to 0.8 below them."}, "notes": ["The hole leaves the supercell charged. The screening part includes a correction of +0.61 eV for its periodic images, with the electrons' permittivity of 3.2 to 3.3 that our DFT code gives in r²SCAN.", "Where Ge is bonded to oxygen or fluorine, as here, its line is less sure than usual. In our tests on oxides, a second code's shifts differed from VASP's by 0.3 to 0.5 eV.", "Counted from the valence band's top, as the known error's measurements of such crystals are too, a shift tells as much of that top as of the atom's charge. Counted from the Fermi level, as most spectra are, the line would lie higher by up to that top's real distance from the conduction band. The top is r²SCAN's, whose error differs between kinds of state, so a small shift between two crystals with unlike tops may be the functional's.", "The reference is counted from its valence band's top, so the shift is higher than it would be from its Fermi level, by up to its gap. The reference's hole is corrected for its periodic images, and that is subtracted with it.", "The sites of Ge are numbered as the structure lists them, and a value without a site is the mean over its atoms.", "A positive shift is a higher binding energy than the reference's. The initial-state part is from the level's depth in the ground state, and the screening part is positive where the hole is screened less well than in the reference. Satellites, vibrations and surfaces are left out.", "The level's depth is from the crystal's own cell, and the screening part from two runs of the supercell with the same settings, with the hole and without. There the hole's atom is a species of its own, and the others may have softer PAW files.", "The reference was calculated at its measured structure.", "The remaining notes are on the crystal's structure and ground state.", "The gap in r²SCAN is typically 20 to 30% too narrow, by our tests."], "structure": {"cell": {"a": 11.649, "c": 4.755}, "sites": [["Ba", "3e", 0.332, 0, 0], ["Ge", "1a", 0, 0, 0], ["Ge", "2d", "1/3", "2/3", 0.1011], ["Ge", "3f", 0.821, 0, 0.5], ["Ge", "6g", 0.1498, 0.6625, 0.5916], ["O", "3f", 0.5179, 0, 0.5], ["O", "6g", 0.0636, 0.1518, 0.2352], ["O", "6g", 0.1115, 0.7868, 0.6916], ["O", "6g", 0.182, 0.5885, 0.8752], ["O", "6g", 0.2502, 0.5137, 0.3256]], "relaxed_in": "r²SCAN", "starting_structure": "a calculated one from the Materials Project"}, "values": {"binding_energy_from_the_valence_band_top_eV": 28.61, "binding_energy_shift_eV": -0.75, "initial_state_part_eV": -1.97, "screening_part_eV": 1.22, "binding_energy_from_the_valence_band_top_by_site_eV": {"Ge1": 28.69, "Ge2": 28.22, "Ge3": 28.79, "Ge4": 28.64}, "binding_energy_shift_by_site_eV": {"Ge1": -0.67, "Ge2": -1.14, "Ge3": -0.57, "Ge4": -0.71}, "initial_state_part_by_site_eV": {"Ge1": -1.78, "Ge2": -2.24, "Ge3": -1.84, "Ge4": -1.98}, "screening_part_by_site_eV": {"Ge1": 1.11, "Ge2": 1.1, "Ge3": 1.26, "Ge4": 1.27}, "counted_from": "the valence band's top", "reference_counted_from": "the valence band's top"}, "ground_state": {"method": "r²SCAN", "program": "our DFT code", "energy_above_hull_meV_per_atom": 0, "magnetic_order": "none"}, "run_times": {"this_property": ["Our DFT code, r²SCAN DFPT permittivity and Born charges with their ground state (42 atoms, 20 k-points, further k-points of its own for the field's response): 36 s on 16 vCPUs (AMD EPYC).", "pydefect, image-charge correction, 2 runs: 3 s each on 4 vCPUs (AMD EPYC).", "Our DFT code, r²SCAN DFPT permittivity and Born charges with their ground state (2 atoms, 9×9×9 k-mesh, further k-points of its own for the field's response): 6 s on 4 vCPUs (AMD EPYC).", "Its runs, timed or not, include those on its reference."]}}